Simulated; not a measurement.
{"formula": "WMoTe3Se", "space_group": "P3m1", "property": "relaxed structure and formation energy", "method": {"name": "r²SCAN+rVV10", "program": "our DFT code", "known_error": "On layered crystals in our tests, it missed measured formation enthalpies by 0.08 eV per atom and volumes by 1.9% on average. Its competing phases and elements may have used any of our builds. Put on one zero, their energies agreed within 0.13 meV per atom in nine of ten, but about one magnetic run in fifty ended in another state."}, "notes": ["A learned potential took the relaxation's first steps, and DFT finished it. No distortion of lower symmetry was looked for, except any that an order of spins or orbitals brings, so the crystal may be unstable against one.", "The hull is built from a list of measured and predicted phases of these elements, in the same method. Most of those were relaxed by a learned potential and then loosely by DFT, which in a few left the potential's cell as it was.", "In our tests the cohesive energies of 22 transition metals missed by 0.4 eV per atom on average, and a compound carries its elements' errors in proportion.", "A label such as W1 counts that element's sites, in the structure's order.", "The formation energy is relative to bcc W, bcc Mo, trigonal Te and trigonal Se.", "With spin–orbit coupling a gap in r²SCAN+rVV10 is usually too narrow, so it needn't be nearer the real one than the gap without."], "caution": "Some of these results are doubtful; see the notes after them.", "values": {"formation_energy_eV_per_atom": -0.284, "energy_above_hull_meV_per_atom": 51, "cohesive_energy_eV_per_atom": 4.39, "band_gap_eV": 0.17, "gap_is_direct": true, "least_direct_gap_eV": 0.17, "density_g_per_cm3": 8.44, "volume_Å3_per_atom": 24.32, "magnetic_order": "none", "formation_energy_with_spin_orbit_eV_per_atom": -0.266, "band_gap_with_spin_orbit_eV": 0.0, "states_at_fermi_level_with_spin_orbit_per_eV_per_atom": 0.018, "dimensions_of_bonding": 2, "is_polar": true, "nearest_neighbours_Å": {"Mo–Se": 2.57, "Mo–Te": 2.71, "W–Te": 2.71}, "neighbours": {"W1 and W2": "6 Te at 2.71 Å and 6 W at 3.48 Å [WTe₆ trigonal prism]", "Mo1": "6 Se at 2.57 Å [MoSe₆ trigonal prism]", "Mo2": "6 Te at 2.71 Å [MoTe₆ trigonal prism]", "Te1, Te2, Te5 and Te6": "3 W at 2.71 Å", "Te3 and Te4": "3 Mo at 2.71 Å", "Se1 and Se2": "3 Mo at 2.57 Å"}, "shortest_distances_of_other_pairs_Å": {"Mo–Mo": 3.48}, "lowest_mixture_of_other_formulas": [{"formula": "MoTe2", "space_group": "P6_3/mmc", "share_of_atoms": 0.5, "formation_energy_eV_per_atom": -0.306, "structure_is_from": "the Materials Project"}, {"formula": "WSe2", "space_group": "P6_3/mmc", "share_of_atoms": 0.25, "formation_energy_eV_per_atom": -0.614, "structure_is_from": "the Materials Project"}, {"formula": "WTe2", "space_group": "Pmn2_1", "share_of_atoms": 0.25, "formation_energy_eV_per_atom": -0.115, "structure_is_from": "the Materials Project"}], "energy_above_that_mixture_meV_per_atom": 51}, "structure": {"cell": {"a": 3.478, "c": 27.858}, "sites": [["W", "1a", 0, 0, 0], ["W", "1b", "1/3", "2/3", 0.2573], ["Mo", "1a", 0, 0, 0.5001], ["Mo", "1b", "1/3", "2/3", 0.7429], ["Te", "1a", 0, 0, 0.1918], ["Te", "1a", 0, 0, 0.3227], ["Te", "1a", 0, 0, 0.6777], ["Te", "1a", 0, 0, 0.8082], ["Te", "1b", "1/3", "2/3", 0.0655], ["Te", "1b", "1/3", "2/3", 0.9345], ["Se", "1b", "1/3", "2/3", 0.4425], ["Se", "1b", "1/3", "2/3", 0.5577]], "relaxed_in": "r²SCAN+rVV10", "before_relaxation": {"source": "a calculated one from the Alexandria database", "space_group": "P3m1", "cell": {"a": 3.496, "c": 29.443}, "sites": [["W", "1a", 0, 0, 0], ["W", "1b", "1/3", "2/3", 0.261], ["Mo", "1a", 0, 0, 0.5044], ["Mo", "1b", "1/3", "2/3", 0.7456], ["Te", "1a", 0, 0, 0.1984], ["Te", "1a", 0, 0, 0.3236], ["Te", "1a", 0, 0, 0.6834], ["Te", "1a", 0, 0, 0.8078], ["Te", "1b", "1/3", "2/3", 0.0626], ["Te", "1b", "1/3", "2/3", 0.9374], ["Se", "1b", "1/3", "2/3", 0.4495], ["Se", "1b", "1/3", "2/3", 0.5594]]}}, "notes_on_the_results": {"notes": ["The values with spin–orbit coupling rest on a further run, with no atom moved. All the others leave it out. In our tests on six compounds, our DFT code and VASP differed by 0.01 eV per atom on average in the coupling's effect on the formation energy. The states at the Fermi level that it has with the coupling are averaged over about 0.1 eV, and the mesh of k-points doesn't resolve so few.", "With a gap as narrow as this crystal's, r²SCAN+rVV10 can put the wrong valley lowest, as it does in Ge.", "Through its 6 Te, each W shares edges with 6 W. Through its 6 Se, Mo1 shares edges with 6 Mo. Through its 6 Te, Mo2 shares edges with 6 Mo.", "The strongest bonds, judged by their lengths, form layers, and the shortest contact between those is Te–Se at 3.89 Å.", "Another structure of this formula, one from the Materials Project in space group P3m1 too, lies 3 meV per atom above the crystal, which counts as a tie, and has nearly the same volume.", "No lower state came from starting with parallel or opposed spins.", "The band gap is direct, at K.", "With spin–orbit coupling it has no gap, as the valence and conduction bands touch.", "In r²SCAN+rVV10, a gap as narrow as this crystal's is often half the real one, or less."]}, "run_times": {"relaxation_and_ground_state": ["The learned potential PET-MAD, first guess at the structure, which DFT may not use (12 atoms): 18 s on 4 vCPUs (AMD EPYC).", "Our DFT code, r²SCAN+rVV10 single point, 9 runs (12 atoms): from 8 s (48 k-points, light settings) to 32 s (49 k-points, spin-polarised, light settings) on 4 vCPUs, summing to 2.5 min.", "Our DFT code, r²SCAN+rVV10 single point, 3 runs (24 atoms, spin-polarised, light settings): from 11 s (49 k-points) to 29 s (48 k-points) on 16 vCPUs (AMD EPYC), summing to 56 s.", "Our DFT code, r²SCAN+rVV10 relaxation, 3 runs (12 atoms): from 9 s (144 k-points, 4 steps) to 12 s (64 k-points, 7 steps) on 16 vCPUs, summing to 32 s.", "Our DFT code, r²SCAN+rVV10 single point with band energies (12 atoms, 144 k-points, bands at 61 k-points): 27 s on 16 vCPUs (Intel Xeon).", "Our DFT code, r²SCAN+rVV10 single point with band energies (12 atoms, 144 k-points, bands at 5 k-points): 18 s on 4 vCPUs (Intel Xeon).", "Our DFT code, r²SCAN+rVV10+SOC single point with band energies (12 atoms, 49 k-points, bands at 8 k-points): 11 s on 16 vCPUs (AMD EPYC).", "Our DFT code, r²SCAN+rVV10+SOC single point with density of states (12 atoms, 144 k-points, 1,152-point k-mesh for the density of states): 6.8 min on 16 vCPUs (Intel Xeon).", "Together these used 2.6 vCPU-hours."]}}